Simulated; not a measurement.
{"material": "monolayer GeS on Re(0001)", "family": "contacts to monolayer semiconductors", "design": {"channel": "GeS", "contact": "Re", "face": null}, "system": "monolayer GeS on Re(0001)", "channel": "GeS", "contact": "Re", "contact_structure": "hcp", "contact_face": "(0001)", "method": "One unstrained sheet on a slab of the contact, relaxed in r²SCAN+rVV10 by our DFT code, with 0.1 eV of Gaussian smearing, from a structure that the learned potential PET-MAD had chosen and relaxed. The free sheet's HSE06 band edges, with spin–orbit shifts from r²SCAN in VASP, are placed by the electrostatic potential at the sheet's innermost atoms. The values are the cells' weighted mean.", "check_against_measurements": {"summary": "Against published spectra of 18 monolayers on clean conductors (such as those of Bruix et al.), hole barriers were 0.20 eV off (root mean square, and 0.64 at worst), and the change from one channel to another 0.13 eV off, while three monolayer transistors' electron barriers (Xing et al. and Liu et al.) were 0.16 to 0.63 eV under the calculated ones. The change from one contact to another is much less sure: in those spectra it was 0.23 eV off, no better than predicting no change (0.20), and in devices, mostly of thicker flakes that were calculated as one sheet, it was 0.34 eV off against 0.42, a gain that rests on one laboratory's series, with only 5 of 14 large calculated changes measured at half their size or more. One more measured contact gave no result, as its relaxation didn't settle. A later comparison, with one spectrum each of MoSSe, WSSe, PtTe₂, phosphorene, arsenene and PbI₂ (such as that of Sakano et al.), was worse: their hole barriers were 0.38 eV off (0.73 for phosphorene), and a change of channel 0.41 eV, against 0.73 for predicting none. Beyond those, only the dichalcogenides of Mo and W, PtSe₂, InSe and GaSe were compared. The other properties, the metallic compounds and most of the other contacts weren't.", "properties": {"electron barrier": {"bar": "missed, with an error of 0.23 eV in a change of contact in spectra, against 0.20 for predicting no change, though it met the bar in devices and, over all the spectra, for a change of channel", "least_change_taken_as_resolved": "0.45 eV"}, "hole barrier": {"bar": "missed, with an error of 0.23 eV in a change of contact in spectra, against 0.20 for predicting no change, though it met the bar in devices and, over all the spectra, for a change of channel", "least_change_taken_as_resolved": "0.45 eV"}}, "failed": {"a barrier's change between two contacts, against spectra": "an error in a change of 0.23 eV, against a bar of 0.40 and 0.20 for predicting no change, though it beat that against devices"}}, "limits": "This is an ideal, clean and static contact to an undoped sheet, unlike a metal that is evaporated straight onto one. The free sheet's edges are moved rigidly, which leaves out the contact's screening of the gap and the mixing of their states. Barriers read from transistors can be far lower. Only pure Fe, Co and Ni have spin, and no charge density wave is looked for, though a contact's free top layer can relax into one. The sheet can shift one thin slab's work function by up to about 0.3 eV.", "caution": "Some of these results are doubtful; see the notes after them.", "definitions": "The electron barrier is the sheet's conduction edge less the Fermi level, and the hole barrier the Fermi level less its valence edge. The spacing is between the two facing planes of atoms. The work of separation parts the two without letting either relax.", "free_sheet": {"structure": "puckered", "lattice_A": [3.532, 4.607], "ionisation_energy_eV": 5.555, "electron_affinity_eV": 3.155}, "values": {"electron_barrier_eV": 0.855, "hole_barrier_eV": 1.545, "work_function_of_slab_underside_eV": 5.045, "vacuum_level_change_on_adding_sheet_eV": -0.9, "rigid_work_of_separation_J_per_m2": 2.509, "spacing_between_outer_planes_A": 2.226}, "cells": [{"contact_thickness": "4 planes", "contact_strains": [0.027, -0.0334], "area_A2": 65.09, "weight": 0.5, "values": {"electron_barrier_eV": 0.895, "hole_barrier_eV": 1.504, "work_function_of_slab_underside_eV": 5.035, "vacuum_level_change_on_adding_sheet_eV": -0.849, "rigid_work_of_separation_J_per_m2": 2.494, "spacing_between_outer_planes_A": 2.23}, "largest_force_eV_per_A": 0.032, "structure_from_learned_potential": {"cell_A": [[0.0, 4.607, 0.0], [-14.13, 0.0, 0.0], [0.0, 0.0, 25.767]], "symbols": ["Ge", "Ge", "S", "S", "Ge", "Ge", "S", "S", "Ge", "Ge", "S", "S", "Ge", "Ge", "S", "S", "Re", "Re", "Re", "Re", "Re", "Re", "Re", "Re", "Re", "Re", "Re", "Re", "Re", "Re", "Re", "Re", "Re", "Re", "Re", "Re", "Re", "Re", "Re", "Re", "Re", "Re", "Re", "Re", "Re", "Re", "Re", "Re", "Re", "Re", "Re", "Re", "Re", "Re", "Re", "Re"], "positions_A": [[-16.084, 1.38, 15.613], [-14.856, 3.687, 18.535], [-16.586, 2.115, 17.832], [-14.433, 4.502, 16.214], [-12.883, 1.56, 15.901], [-11.296, 3.813, 18.767], [-13.038, 2.222, 18.446], [-11.298, 4.528, 16.28], [-9.705, 1.553, 15.898], [-7.741, 3.68, 18.533], [-9.557, 2.216, 18.444], [-8.161, 4.49, 16.212], [-6.517, 1.38, 15.613], [-4.236, 3.691, 17.846], [-6.004, 2.105, 17.831], [-4.236, 3.717, 15.423], [-1.391, 2.39, 13.488], [-0.021, 0.008, 13.64], [-4.237, 2.346, 13.489], [-2.881, 0.029, 13.689], [-7.084, 2.387, 13.489], [-5.59, 0.026, 13.689], [-9.886, 2.337, 13.544], [-8.452, 0.006, 13.638], [-12.721, 2.338, 13.544], [-11.303, -0.01, 13.673], [-1.413, 0.768, 11.43], [0.0, 3.071, 11.43], [-4.239, 0.768, 11.43], [-2.826, 3.071, 11.43], [-7.065, 0.768, 11.43], [-5.652, 3.071, 11.43], [-9.891, 0.768, 11.43], [-8.478, 3.071, 11.43], [-12.717, 0.768, 11.43], [-11.304, 3.071, 11.43], [-1.413, 2.303, 9.131], [0.0, 0.0, 9.131], [-4.239, 2.303, 9.131], [-2.826, 0.0, 9.131], [-7.065, 2.303, 9.131], [-5.652, 0.0, 9.131], [-9.891, 2.303, 9.131], [-8.478, 0.0, 9.131], [-12.717, 2.303, 9.131], [-11.304, 0.0, 9.131], [-1.413, 0.768, 7.0], [0.0, 3.071, 7.0], [-4.239, 0.768, 7.0], [-2.826, 3.071, 7.0], [-7.065, 0.768, 7.0], [-5.652, 3.071, 7.0], [-9.891, 0.768, 7.0], [-8.478, 3.071, 7.0], [-12.717, 0.768, 7.0], [-11.304, 3.071, 7.0]]}, "structure_after_dft": {"cell_A": [[0.0, 4.607, 0.0], [-14.13, 0.0, 0.0], [0.0, 0.0, 25.767]], "symbols": ["Ge", "Ge", "S", "S", "Ge", "Ge", "S", "S", "Ge", "Ge", "S", "S", "Ge", "Ge", "S", "S", "Re", "Re", "Re", "Re", "Re", "Re", "Re", "Re", "Re", "Re", "Re", "Re", "Re", "Re", "Re", "Re", "Re", "Re", "Re", "Re", "Re", "Re", "Re", "Re", "Re", "Re", "Re", "Re", "Re", "Re", "Re", "Re", "Re", "Re", "Re", "Re", "Re", "Re", "Re", "Re"], "positions_A": [[-16.134, 1.507, 15.678], [-14.819, 3.722, 18.527], [-16.614, 2.166, 17.943], [-14.547, 4.499, 16.178], [-12.909, 1.489, 15.903], [-11.303, 3.806, 18.718], [-13.041, 2.211, 18.486], [-11.303, 4.461, 16.239], [-9.697, 1.489, 15.903], [-7.788, 3.722, 18.527], [-9.565, 2.211, 18.486], [-8.059, 4.499, 16.177], [-6.473, 1.508, 15.678], [-4.238, 3.791, 17.912], [-5.993, 2.167, 17.944], [-4.239, 3.779, 15.432], [-1.389, 2.344, 13.491], [-0.036, -0.001, 13.584], [-4.239, 2.363, 13.499], [-2.871, 0.035, 13.65], [-7.088, 2.344, 13.491], [-5.607, 0.035, 13.65], [-9.885, 2.312, 13.532], [-8.442, -0.001, 13.584], [-12.723, 2.312, 13.532], [-11.304, -0.021, 13.592], [-1.413, 0.768, 11.451], [0.0, 3.071, 11.451], [-4.239, 0.768, 11.451], [-2.826, 3.071, 11.451], [-7.065, 0.768, 11.451], [-5.652, 3.071, 11.451], [-9.891, 0.768, 11.451], [-8.478, 3.071, 11.451], [-12.717, 0.768, 11.451], [-11.304, 3.071, 11.451], [-1.413, 2.303, 9.122], [0.0, 0.0, 9.122], [-4.239, 2.303, 9.122], [-2.826, 0.0, 9.122], [-7.065, 2.303, 9.122], [-5.652, 0.0, 9.122], [-9.891, 2.303, 9.122], [-8.478, 0.0, 9.122], [-12.717, 2.303, 9.122], [-11.304, 0.0, 9.122], [-1.413, 0.768, 7.034], [0.0, 3.071, 7.034], [-4.239, 0.768, 7.034], [-2.826, 3.071, 7.034], [-7.065, 0.768, 7.034], [-5.652, 3.071, 7.034], [-9.891, 0.768, 7.034], [-8.478, 3.071, 7.034], [-12.717, 0.768, 7.034], [-11.304, 3.071, 7.034]]}}, {"contact_thickness": "5 planes", "contact_strains": [0.027, -0.0334], "area_A2": 65.09, "weight": 0.5, "values": {"electron_barrier_eV": 0.814, "hole_barrier_eV": 1.586, "work_function_of_slab_underside_eV": 5.055, "vacuum_level_change_on_adding_sheet_eV": -0.951, "rigid_work_of_separation_J_per_m2": 2.525, "spacing_between_outer_planes_A": 2.222}, "largest_force_eV_per_A": 0.039, "structure_from_learned_potential": {"cell_A": [[0.0, 4.607, 0.0], [-14.13, 0.0, 0.0], [0.0, 0.0, 28.009]], "symbols": ["Ge", "Ge", "S", "S", "Ge", "Ge", "S", "S", "Ge", "Ge", "S", "S", "Ge", "Ge", "S", "S", "Re", "Re", "Re", "Re", "Re", "Re", "Re", "Re", "Re", "Re", "Re", "Re", "Re", "Re", "Re", "Re", "Re", "Re", "Re", "Re", "Re", "Re", "Re", "Re", "Re", "Re", "Re", "Re", "Re", "Re", "Re", "Re", "Re", "Re", "Re", "Re", "Re", "Re", "Re", "Re", "Re", "Re", "Re", "Re", "Re", "Re", "Re", "Re", "Re", "Re"], "positions_A": [[-11.119, 3.869, 18.152], [-9.152, 5.992, 20.775], [-10.972, 4.528, 20.683], [-9.576, 6.803, 18.458], [-7.928, 3.687, 17.858], [-5.648, 5.999, 20.087], [-7.418, 4.415, 20.075], [-5.648, 6.019, 17.666], [-3.368, 3.684, 17.858], [-2.144, 5.991, 20.781], [-3.871, 4.419, 20.078], [-1.717, 6.809, 18.46], [-0.169, 3.868, 18.149], [1.417, 6.126, 21.009], [-0.322, 4.53, 20.69], [1.419, 6.839, 18.527], [-1.434, 2.312, 15.884], [-0.005, 0.037, 15.789], [-4.294, 2.333, 15.932], [-2.805, 0.091, 15.732], [-7.003, 2.331, 15.934], [-5.65, 0.043, 15.732], [-9.866, 2.311, 15.881], [-8.497, 0.089, 15.732], [-12.716, 2.294, 15.914], [-11.299, 0.035, 15.79], [-1.413, 0.768, 13.669], [0.0, 3.071, 13.669], [-4.239, 0.768, 13.669], [-2.826, 3.071, 13.669], [-7.065, 0.768, 13.669], [-5.652, 3.071, 13.669], [-9.891, 0.768, 13.669], [-8.478, 3.071, 13.669], [-12.717, 0.768, 13.669], [-11.304, 3.071, 13.669], [-1.413, 2.303, 11.406], [0.0, 0.0, 11.406], [-4.239, 2.303, 11.406], [-2.826, 0.0, 11.406], [-7.065, 2.303, 11.406], [-5.652, 0.0, 11.406], [-9.891, 2.303, 11.406], [-8.478, 0.0, 11.406], [-12.717, 2.303, 11.406], [-11.304, 0.0, 11.406], [-1.413, 0.768, 9.136], [0.0, 3.071, 9.136], [-4.239, 0.768, 9.136], [-2.826, 3.071, 9.136], [-7.065, 0.768, 9.136], [-5.652, 3.071, 9.136], [-9.891, 0.768, 9.136], [-8.478, 3.071, 9.136], [-12.717, 0.768, 9.136], [-11.304, 3.071, 9.136], [-1.413, 2.303, 7.0], [0.0, 0.0, 7.0], [-4.239, 2.303, 7.0], [-2.826, 0.0, 7.0], [-7.065, 2.303, 7.0], [-5.652, 0.0, 7.0], [-9.891, 2.303, 7.0], [-8.478, 0.0, 7.0], [-12.717, 2.303, 7.0], [-11.304, 0.0, 7.0]]}, "structure_after_dft": {"cell_A": [[0.0, 4.607, 0.0], [-14.13, 0.0, 0.0], [0.0, 0.0, 28.009]], "symbols": ["Ge", "Ge", "S", "S", "Ge", "Ge", "S", "S", "Ge", "Ge", "S", "S", "Ge", "Ge", "S", "S", "Re", "Re", "Re", "Re", "Re", "Re", "Re", "Re", "Re", "Re", "Re", "Re", "Re", "Re", "Re", "Re", "Re", "Re", "Re", "Re", "Re", "Re", "Re", "Re", "Re", "Re", "Re", "Re", "Re", "Re", "Re", "Re", "Re", "Re", "Re", "Re", "Re", "Re", "Re", "Re", "Re", "Re", "Re", "Re", "Re", "Re", "Re", "Re", "Re", "Re"], "positions_A": [[-11.11, 3.825, 18.162], [-9.188, 6.036, 20.766], [-10.98, 4.53, 20.697], [-9.495, 6.816, 18.424], [-7.894, 3.791, 17.904], [-5.652, 6.096, 20.135], [-7.413, 4.48, 20.173], [-5.652, 6.062, 17.657], [-3.409, 3.791, 17.905], [-2.112, 6.038, 20.766], [-3.888, 4.483, 20.174], [-1.806, 6.817, 18.425], [-0.19, 3.825, 18.162], [1.415, 6.134, 20.96], [-0.321, 4.532, 20.697], [1.415, 6.795, 18.499], [-1.447, 2.314, 15.841], [-0.007, 0.011, 15.78], [-4.286, 2.343, 15.913], [-2.804, 0.068, 15.737], [-7.018, 2.343, 15.912], [-5.652, 0.054, 15.734], [-9.857, 2.314, 15.841], [-8.5, 0.068, 15.737], [-12.717, 2.282, 15.839], [-11.297, 0.011, 15.779], [-1.413, 0.768, 13.661], [0.0, 3.071, 13.661], [-4.239, 0.768, 13.661], [-2.826, 3.071, 13.661], [-7.065, 0.768, 13.661], [-5.652, 3.071, 13.661], [-9.891, 0.768, 13.661], [-8.478, 3.071, 13.661], [-12.717, 0.768, 13.661], [-11.304, 3.071, 13.661], [-1.413, 2.303, 11.414], [0.0, 0.0, 11.414], [-4.239, 2.303, 11.414], [-2.826, 0.0, 11.414], [-7.065, 2.303, 11.414], [-5.652, 0.0, 11.414], [-9.891, 2.303, 11.414], [-8.478, 0.0, 11.414], [-12.717, 2.303, 11.414], [-11.304, 0.0, 11.414], [-1.413, 0.768, 9.15], [0.0, 3.071, 9.15], [-4.239, 0.768, 9.15], [-2.826, 3.071, 9.15], [-7.065, 0.768, 9.15], [-5.652, 3.071, 9.15], [-9.891, 0.768, 9.15], [-8.478, 3.071, 9.15], [-12.717, 0.768, 9.15], [-11.304, 3.071, 9.15], [-1.413, 2.303, 7.032], [0.0, 0.0, 7.032], [-4.239, 2.303, 7.032], [-2.826, 0.0, 7.032], [-7.065, 2.303, 7.032], [-5.652, 0.0, 7.032], [-9.891, 2.303, 7.032], [-8.478, 0.0, 7.032], [-12.717, 2.303, 7.032], [-11.304, 0.0, 7.032]]}}], "notes_on_the_results": {"notes": ["a bond in the sheet has changed by over 10%, so the barriers only say where the free sheet's edges would lie"]}, "run_times": ["starting structure from the learned potential PET-MAD, 2 runs (56 to 66 atoms): 53 to 81 s each on 16 vCPUs (AMD EPYC).", "r²SCAN+rVV10 relaxation in our DFT code, 2 runs (56 to 66 atoms): 317 to 771 s each on 16 vCPUs (AMD EPYC, Intel Xeon).", "r²SCAN+rVV10 single point in our DFT code, 2 runs (56 to 66 atoms): 103 to 202 s each on 16 vCPUs (AMD EPYC).", "r²SCAN+rVV10 single points on the whole and its two parts in our DFT code, 2 runs (56 to 66 atoms): 278 to 504 s each on 16 vCPUs (Intel Xeon)."]}